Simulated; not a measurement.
{"formula": "RbMnAlTe3", "space_group": "Cmcm", "property": "relaxed structure and formation energy", "method": {"name": "r²SCAN+rVV10", "program": "dft"}, "notes": ["A learned potential took the relaxation's first steps, and DFT finished it. No distortion of lower symmetry was looked for, except any that an order of spins or orbitals brings, so the crystal may be unstable against one.", "The values with spin–orbit coupling rest on a further run, with no atom moved and the spins started along c. All the others leave it out.", "The hull is built from a list of measured and predicted phases of these elements, in the same method. Most of those were relaxed by a learned potential and then loosely by DFT, which in a few left the potential's cell as it was.", "In our tests the cohesive energies of 22 transition metals missed by 0.4 eV per atom on average, and a compound carries its elements' errors in proportion.", "A label such as Te1 counts that element's sites, in the structure's order.", "Our list of phases has no other structure of this formula, so none was compared.", "Without a U, the gap in r²SCAN+rVV10 of a compound with moments on an open d shell can be several times too narrow.", "r²SCAN+rVV10 can choose the wrong magnetic order, or give one to a crystal that really has none."], "values": {"formation_energy_eV_per_atom": -0.791, "energy_above_hull_meV_per_atom": 43, "cohesive_energy_eV_per_atom": 3.38, "band_gap_eV": 0.88, "gap_is_direct": true, "least_direct_gap_eV": 0.88, "density_g_per_cm3": 4.69, "volume_Å3_per_atom": 32.49, "magnetic_order": "antiferromagnetic", "kind_of_order_is_decided_in_this_method": true, "net_moment_μB_per_formula_unit": 0.0, "formation_energy_with_spin_orbit_eV_per_atom": -0.782, "band_gap_with_spin_orbit_eV": 0.84, "dimensions_of_bonding": 3, "is_polar": false, "nearest_neighbours_Å": {"Al–Te": 2.58, "Mn–Te": 2.93, "Rb–Te": 3.66}, "neighbours": {"Rb": "8 Te (2 at 3.66, 4 at 3.72 and 2 at 4.09 Å) and 2 Al at 4.04 Å", "Mn": "6 Te (4 at 2.93 and 2 at 3.05 Å) [MnTe₆ octahedron]", "Al": "4 Te (2 at 2.58 and 2 at 2.68 Å) [AlTe₄ tetrahedron, angles 104 to 118°]", "Te1": "2 Al at 2.68 Å (104° apart), 2 Mn at 3.05 Å and 2 Rb at 3.66 Å", "Te2": "1 Al at 2.58 Å, 2 Mn at 2.93 Å and 3 Rb (2 at 3.72 and 1 at 4.09 Å)"}, "shortest_distances_of_other_pairs_Å": {"Mn–Al": 3.6}, "lowest_mixture_of_other_formulas": [{"formula": "RbAlTe2", "space_group": "C2/c", "share_of_atoms": 0.667, "formation_energy_eV_per_atom": -0.967, "structure_is_from": "Alexandria"}, {"formula": "MnTe", "space_group": "P4/nmm", "share_of_atoms": 0.333, "formation_energy_eV_per_atom": -0.568, "structure_is_from": "our own calculations"}], "energy_above_that_mixture_meV_per_atom": 43}, "structure": {"cell": {"a": 4.206, "b": 16.193, "c": 11.448}, "sites": [["Rb", "4c", 0, 0.2506, 0.25], ["Mn", "4a", 0, 0, 0], ["Al", "4c", 0, 0.5378, 0.25], ["Te", "4c", 0, 0.9356, 0.25], ["Te", "8f", 0, 0.3807, 0.5565]], "relaxed_in": "r²SCAN+rVV10", "before_relaxation": {"source": "a calculated one from the Open Quantum Materials Database", "space_group": "Cmcm", "cell": {"a": 4.224, "b": 16.638, "c": 11.484}, "sites": [["Rb", "4c", 0, 0.2477, 0.25], ["Mn", "4a", 0, 0, 0], ["Al", "4c", 0, 0.5349, 0.25], ["Te", "4c", 0, 0.9341, 0.25], ["Te", "8f", 0, 0.3846, 0.5559]]}}, "notes_on_the_results": {"notes": ["Through its 6 Te, Mn shares edges with 2 Mn and 4 Al, and corners with 2 Mn (Mn–Te–Mn 140°). Through its 4 Te, Al shares edges with 4 Mn, and corners with 2 Al (Al–Te–Al 104°). That count leaves out Rb.", "The formation energy is relative to bcc Rb, antiferromagnetic δ-Mn (lower in r²SCAN+rVV10 than its usual form), fcc Al and trigonal Te.", "The MnTe in the mixture lies 12 meV per atom below its usual form, which is in space group P6_3/mmc (COD 1537607).", "The band gap is direct, at the zone-boundary point k = (0, 1, 0). Here k is in the reciprocal axes of the conventional cell."], "on_the_method": {"known_error": "On compounds with a large volume per atom in our tests, it missed measured formation enthalpies by 0.06 eV per atom and volumes by 1.7% on average. Its competing phases and elements may have used any of our builds. Put on one zero, their energies agreed within 0.13 meV per atom in nine of ten, but about one magnetic run in fifty ended in another state."}}, "run_times": {"relaxation_and_ground_state": ["The learned potential PET-OMat, first guess at the structure, which DFT may not use (12 atoms): 10 s on 4 vCPUs (AMD EPYC).", "r²SCAN+rVV10 single point (12 atoms, 24 k-points, spin-polarised): 29 s on 4 vCPUs (Intel Xeon).", "r²SCAN+rVV10 single point, 14 runs (spin-polarised): from 11 s (12 atoms, 120 k-points) to 34 s (24 atoms, 40 k-points, light settings) on 16 vCPUs (Intel Xeon), summing to 4.0 min.", "r²SCAN+rVV10 relaxation (12 atoms, 81 k-points, spin-polarised, 6 steps): 28 s on 16 vCPUs (Intel Xeon).", "r²SCAN+rVV10 single point with band energies, 3 runs (12 atoms, spin-polarised): from 17 s (48 k-points, bands at 8 k-points) to 29 s (120 k-points, bands at 96 k-points) on 16 vCPUs (Intel Xeon), summing to 72 s.", "r²SCAN+rVV10+SOC single point with band energies (12 atoms, 48 k-points, bands at 8 k-points): 40 s on 16 vCPUs (Intel Xeon).", "Together these used 1.7 vCPU-hours."]}}